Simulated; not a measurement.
{"formula": "CaIr3Sn7", "space_group": "R-3c", "property": "electric field gradients and quadrupole couplings", "method": {"name": "r²SCAN", "program": "dft", "known_error": "These runs use's own PAW data, which differ from the ground state's."}, "notes": ["The gradients are for atoms at rest. Vzz is the tensor's principal value of largest size. A coupling is the size of eQVzz/h, for the isotope's tabulated quadrupole moment Q (Stone, IAEA, INDC(NDS)-0833, 2021). A site's number counts its element's sites in the structure's order.", "Spin–orbit coupling is left out, which can move the gradients at and beside Ir and Sn. In our tests it moved some heavy elements' by next to nothing, and Bi's in Bi₂Se₃ by over half.", "The remaining notes are on the crystal's structure and ground state.", "r²SCAN puts grey tin, the reference for Sn, about 0.1 eV per atom too far below white tin, the metal (against the real difference in Mehl et al., arXiv:2010.07168). So a metal's formation energy can be about 0.1 eV too high for each Sn atom, as our fit to measured intermetallics also finds, with a wide scatter. That changes its energy above the hull only where elemental Sn is a competing phase."], "caution": "Some of these results are doubtful; see the notes after them.", "values": {"sites": {"Ca": {"Vzz_1e21_V_per_m2": 1.2, "asymmetry": 0.0, "isotope": "43Ca", "quadrupole_coupling_size_MHz": 1.19, "highest_NQR_line_MHz": 0.254}, "Ir": {"Vzz_1e21_V_per_m2": -8.34, "asymmetry": 0.74, "Vzz_axis": "at 35° to its shortest bond (to Sn)", "isotope": "191Ir", "quadrupole_coupling_size_MHz": 165, "highest_NQR_line_MHz": 89.5}, "Sn1": {"Vzz_1e21_V_per_m2": 16.8, "asymmetry": 0.0}, "Sn2": {"Vzz_1e21_V_per_m2": 19.6, "asymmetry": 0.35}}}, "structure": {"cell": {"a": 8.511, "c": 22.496}, "sites": [["Ca", "6b", 0, 0, 0], ["Ir", "18e", 0.3198, 0, 0.25], ["Sn", "6a", 0, 0, 0.25], ["Sn", "36f", 0.0168, 0.2182, 0.1363]], "relaxed_in": "r²SCAN", "starting_structure": "a guess, made by putting other elements into another crystal's structure, and relaxing or resizing it with learned potentials"}, "ground_state": {"method": "r²SCAN", "program": "dft", "energy_above_hull_meV_per_atom": 44, "magnetic_order": "none"}, "notes_on_the_results": {"notes": ["By Löwdin's projections in the DFT code, Ir's d orbitals hold 8.22 electrons, and dxy + dx²−y² − (dxz + dyz)/2 − dz² is −0.15, with z along the axis of Vzz. These counts move charge from anions to cations, so they compare only between sites with like neighbours, and to about 0.03 electron. A positive imbalance makes Vzz more positive, but uneven p orbitals, which aren't counted, often outweigh it.", "The gradient at Ir is less sure than the known error says.", "At Ca, Sn1 and Sn2, a coarser mesh of k-points may change the gradient by up to a quarter, or by 0.04 × 10²¹ V/m² where it is small."]}, "run_times": {"this_property": ["r²SCAN single point with electric field gradients (22 atoms, 432 k-points): 2.8 min on 4 vCPUs (Intel Xeon).", "r²SCAN single point with electric field gradients on a coarser k-mesh as a check (22 atoms, 6×6×6 k-mesh): 79 s on 4 vCPUs (Intel Xeon).", "r²SCAN single point (22 atoms, 6×6×6 k-mesh): 32 s on 16 vCPUs (Intel Xeon).", "Together these used 25 vCPU-minutes."]}}